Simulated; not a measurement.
{"formula": "SrNdAl3O7", "space_group": "Cmm2", "property": "effective masses", "method": {"name": "r²SCAN without spin–orbit coupling or phonons, as the bare bands' conductivity masses, averaged over each edge's carriers at 300 K", "program": "Our DFT code and BoltzTraP2 26.3.1"}, "notes": ["A carrier's mass is the harmonic mean over directions.", "The distance to the next band is the least at one k-point, among the states within 0.1 eV of the edge.", "Real 4f levels, which are left out, can lie within the gap, and then take the place of a band edge.", "Coordinates of k are in the reciprocal axes of the conventional cell.", "The remaining notes are on the crystal's structure and ground state.", "Nd is calculated as trivalent, with its 4f electrons held in the core, so their moment and levels are left out. Its PAW file is pslibrary's, regenerated with an added f projector that was set by agreement with VASP.", "The gap in r²SCAN is usually too narrow, but the 4f levels that are left out, above all Pr's and Tb's, can really lie inside a wide gap, and make the real one narrower still."], "caution": "Some of these results are doubtful; see the notes after them.", "structure": {"cell": {"a": 11.104, "b": 11.108, "c": 5.187}, "sites": [["Sr", "4e", 0, 0.1607, 0], ["Nd", "4d", 0.3381, 0, 0.0206], ["Al", "4c", 0.25, 0.25, 0.5074], ["Al", "4d", 0.1451, 0, 0.4706], ["Al", "4e", 0, 0.3581, 0.5488], ["O", "2a", 0, 0, 0.3487], ["O", "2b", 0, 0.5, 0.699], ["O", "4d", 0.1525, 0, 0.8028], ["O", "4e", 0, 0.369, 0.2144], ["O", "8f", 0.1262, 0.2922, 0.6973], ["O", "8f", 0.2158, 0.1234, 0.3138]], "relaxed_in": "r²SCAN", "starting_structure": "a calculated one from the Materials Project"}, "values": {"electron_mass_mₑ": 0.5, "electron_masses_by_direction_mₑ": {"along b": 0.48, "along a": 0.49, "along c": 0.53}, "electron_density_of_states_mass_mₑ": 0.49, "effective_density_of_conduction_states_at_300_K_per_cm3": 8.5e+18, "conduction_bottom_at": "Γ", "distance_to_the_next_conduction_band_eV": 0.7, "hole_mass_mₑ": 5.5, "hole_masses_by_direction_mₑ": {"along c": 2.7, "along b": 6.7, "along a": 45}, "hole_density_of_states_mass_mₑ": 6.4, "effective_density_of_valence_states_at_300_K_per_cm3": 4e+20, "valence_top_at": "zone-boundary point k = (0, 1, 0.5)", "distance_to_the_next_valence_band_eV": 0.05}, "ground_state": {"method": "r²SCAN", "program": "our DFT code", "energy_above_hull_meV_per_atom": 6, "magnetic_order_without_4f_moments": "none"}, "notes_on_the_results": {"on_the_method": {"known_error": "We have no test on bands as narrow as its holes', whose masses depend strongly on the functional, and whose real carriers often hop as small polarons."}}, "run_times": {"this_property": ["Our DFT code, r²SCAN single point with band energies, 5 runs (24 atoms, 24 k-points): from 11 s (bands at 36 k-points) to 56 s (bands at 320 k-points) on 16 vCPUs (Intel Xeon), summing to 3.1 min.", "BoltzTraP2, band interpolation and Boltzmann transport (24 atoms, 7 bands, 226 irreducible k-points): 5 s on 4 vCPUs (Intel Xeon).", "Together these used 50 vCPU-minutes."]}}